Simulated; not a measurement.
{"material": "amorphous Sb₂₅Ge₁₀Se₅₁.₄S₁₃.₇", "family": "chalcogenide glasses", "design": {"Ge": 10, "As": 0, "Sb": 25, "Si": 0, "Ga": 0, "chalcogens": {"Se": 79, "S": 21}}, "nominal_atomic_percent": {"Sb": 25, "Ge": 10, "Se": 51.35, "S": 13.65}, "method": "Two learned potentials were used, both NEPs fitted to r²SCAN-D3. The second is the first, fitted further with 1,739 structures of Sb with S, Se or Te. The first cooled 16 melts of about 400 atoms from 1400 K at 0.5 K/ps in LAMMPS. The second cooled 16 melts of about 400 atoms from 1400 K at 0.5 K/ps in LAMMPS. The melts were cooled under 0.1 GPa, which was then released. The density and the number density are the first potential's, at 300 K, over the 16 of its glasses that stayed amorphous. The neighbours are the second's, at 300 K, over the 16 of its own that stayed amorphous, and its density is given apart, as that hasn't been compared with measurements. The mean coordination counts an atom's neighbours, which lie within 1.18 times the sum of the covalent radii. The neighbours are counted in the same way. The rest are means over small cells of about 80 atoms, which the second potential quenched faster, at its own density. r²SCAN-D3 in the DFT code relaxed the atoms without spin, with the volume held, and HSE06 was run on the result. A gap lies between a cell's highest filled and lowest empty levels at Γ. The gap without tail states leaves about four orbitals per hundred atoms out of each band. The formation energy is from the elements' crystals, with no correction. The quench is many orders of magnitude faster than any real melt's, and the glass has no hydrogen or pores, so a deposited film may be denser or lighter. This composition may crystallise or unmix when it is really melted. The potentials' structures are approximate, which can leave the gaps a little too narrow, and the second's haven't been compared with measurements.", "check_against_measurements": {"summary": "This method's density was compared with 44 bulk chalcogenide glasses. It was 5% low on average and 12% low at worst, and a change between any two was off by 4.4% (root mean square). Between like glasses of one series it did no better than keeping the volume of an atom constant. The error follows the composition, for a reason that is unchecked. Ge–As–Se glasses with at most 25% Ge and at least 60% Se were 6 to 10% too light and GeS₂ 12%, while selenides with 33 to 40% Ge were within 2%, glasses with Ga within about 3%, and tellurides 0 to 5% too light. The number density is the same quantity over the known mean mass, so it has the same errors. No deposited film was compared, and nor was any gap, formation energy or coordination number.", "properties": {"density": {"bar": "met", "least_change_taken_as_resolved": "13%"}, "number density": {"bar": "met", "least_change_taken_as_resolved": "13%"}}}, "density_g_per_cm3": {"mean": 4.565, "standard_error": 0.006}, "atoms_per_nm3": {"mean": 33.273, "standard_error": 0.045}, "mean_coordination": {"mean": 2.525, "standard_error": 0.005}, "formation_energy_ev_per_atom": {"mean": -0.186, "standard_error": 0.002}, "r2scan_gap_ev": null, "r2scan_gap_without_tail_states_ev": {"mean": 1.766, "standard_error": 0.041}, "hse06_gap_ev": null, "hse06_gap_without_tail_states_ev": {"mean": 2.251, "standard_error": 0.042}, "each_glass_density_g_per_cm3": [4.571, 4.528, 4.578, 4.526, 4.564, 4.584, 4.552, 4.577, 4.605, 4.577, 4.583, 4.534, 4.585, 4.538, 4.569, 4.575], "neighbours": {"Ge": {"Ge": {"number": 0.003, "distance_angstrom": 2.818}, "Sb": {"number": 0.003, "distance_angstrom": 2.676}, "S": {"number": 1.262, "distance_angstrom": 2.246}, "Se": {"number": 2.734, "distance_angstrom": 2.389}}, "Sb": {"Ge": {"number": 0.001, "distance_angstrom": 2.676}, "Sb": {"number": 0.001, "distance_angstrom": 3.26}, "S": {"number": 0.527, "distance_angstrom": 2.503}, "Se": {"number": 2.621, "distance_angstrom": 2.664}}, "S": {"Ge": {"number": 0.924, "distance_angstrom": 2.246}, "Sb": {"number": 0.966, "distance_angstrom": 2.503}, "S": {"number": 0.007, "distance_angstrom": 2.049}, "Se": {"number": 0.108, "distance_angstrom": 2.222}}, "Se": {"Ge": {"number": 0.532, "distance_angstrom": 2.389}, "Sb": {"number": 1.276, "distance_angstrom": 2.664}, "S": {"number": 0.029, "distance_angstrom": 2.222}, "Se": {"number": 0.234, "distance_angstrom": 2.367}}}, "small_cells": {"asked": 6, "relaxed": 6, "with_hse06": 6, "whose_relaxation_ended_early": 0, "with_crystalline_order": 0}, "second_potentials_density_g_per_cm3": {"mean": 4.473, "standard_error": 0.013}, "notes_on_the_results": {"why_null": "Values of r2scan_gap_ev and hse06_gap_ev that aren't known to be sound are left out."}, "run_times": ["the first learned potential's quench at 0.5 K/ps in LAMMPS, 4 melts to a run, 4 runs (399 to 401 atoms): 5,250 to 5,300 s each on 4 vCPUs (AMD EPYC).", "the second learned potential's quench at 0.5 K/ps in LAMMPS, 16 melts to a run: 8,022 s on 16 vCPUs (AMD EPYC).", "the second learned potential's quench of small cells in LAMMPS, 6 cells to a run: 122 s on 8 vCPUs (AMD EPYC).", "r²SCAN-D3 relaxation of the atoms in the DFT code, 6 cells to a run: 381 s on 16 vCPUs (Intel Xeon).", "HSE06 single point, 6 cells to a run: 488 s on 16 vCPUs (Intel Xeon).", "r²SCAN-D3 single point, 6 cells to a run: 83 s on 16 vCPUs (Intel Xeon)."]}